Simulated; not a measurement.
{"formula": "SrNiSn2", "space_group": "Pnma", "property": "orbital make-up of the electronic states", "method": {"name": "r²SCAN, with Löwdin's projections of the states", "program": "our DFT code", "known_error": "In our tests on 61 crystals, our DFT code and VASP agreed within 0.05 eV on a centre and 1 point on a share nine times in ten, but another choice of orbitals often changes a share by 10 to 60% of itself, and typically moves a centre by 0.1 eV, or by 0.3 for an early metal's d and 0.7 for a metal's p."}, "notes": ["Our DFT code projects the states on free atoms' orbitals, made orthogonal by Löwdin's method, and our own script averages over energy, so counts and shares are approximate.", "A shell's centre is the mean energy of the middle 80% of its filled states, over all its element's atoms, and its marks are the means around their 10% and 90% points. Its count includes its share of the bonds, so a formally empty shell has one too.", "Energies are from the Fermi level, and states are counted down to −12 eV, or −17 for Sn 5s and Sn 5p. A shell may have gaps between its marks, so its centre is a mean and needn't be a level. Weight in a distant band can pull a mark far out, and the centre too.", "Densities of states are of both spins, and are converged to about 5%, except beside narrow peaks and in dips. Those at the Fermi level are averaged over about 0.1 eV, so beside a steep edge they take in its tail.", "The rest of the states lies in shells that aren't named, such as most elements' outer s, or in no orbital, as between the atoms. Most metals' empty p shells aren't projected on, so their neighbours' counts and shares take in part of that weight.", "The empty d shell of Sr is projected on for the shares, and not for the counts.", "The d shell of Sr is wide enough to take in part of the neighbours' states, so its weight at the Fermi level can be too high.", "These states are calculated without spin–orbit coupling, which would split Sn 5p."], "structure": {"cell": {"a": 7.753, "b": 4.479, "c": 11.462}, "sites": [["Sr", "4c", 0.167, 0.25, 0.1287], ["Ni", "4c", 0.4958, 0.25, 0.8596], ["Sn", "4c", 0.1298, 0.25, 0.4354], ["Sn", "4c", 0.1615, 0.25, 0.8279]], "relaxed_in": "r²SCAN", "starting_structure": "a calculated one from the Alexandria database"}, "values": {"filled_shells": {"Ni 3d": {"electrons_per_atom": 9.0, "centre_eV": -1.76, "lower_mark_eV": -2.8, "upper_mark_eV": -0.9}, "Sn 5s": {"electrons_per_atom": 1.6, "centre_eV": -7.36, "lower_mark_eV": -9.5, "upper_mark_eV": -3.2}, "Sn 5p": {"electrons_per_atom": 3.1, "centre_eV": -2.49, "lower_mark_eV": -6.0, "upper_mark_eV": -0.5}}, "states_at_the_fermi_level_per_eV_per_atom": 0.41, "mean_states_per_eV_per_atom_in_ranges_from_the_fermi_level": {"−1.5 to 0 eV": 0.89, "−0.3 to 0 eV": 0.48, "0 to 0.3 eV": 0.41, "0 to 1.5 eV": 0.35}, "shares_at_the_fermi_level_percent": {"Sn 5p": 43, "Ni 3d": 26, "Sr 4d": 19, "Sn 5s": 5, "the rest": 6}, "states_at_the_fermi_level_per_eV_per_atom_of_its_element": {"Sr 4d": 0.32, "Ni 3d": 0.43, "Sn 5s": 0.041, "Sn 5p": 0.35}}, "ground_state": {"method": "r²SCAN", "program": "our DFT code", "energy_above_hull_meV_per_atom": 33, "magnetic_order": "none"}, "notes_on_the_results": {"notes": ["Within 1.5 eV of the Fermi level the density of states, per eV and atom and averaged over about 0.1 eV, is highest (1.91) at the lower end of that range. Within 1.5 eV of the Fermi level it is lowest (0.19) at +1.45 eV.", "The remaining notes are on the crystal's structure and ground state.", "The crystal lies 33 meV per atom above another structure of this formula, one from the Materials Project in space group Cmcm."]}, "run_times": {"this_property": ["Our DFT code, r²SCAN single point with density of states, 2 runs (16 atoms, 120 k-points, 810-point k-mesh for the density of states): 1.8 min each on 16 vCPUs (Intel Xeon).", "Of these, the runs added for the analysis of the shells (methods run: r²SCAN) used 29 vCPU-minutes.", "Of these, the runs added for the analysis of the Fermi level (methods run: r²SCAN) used 29 vCPU-minutes.", "A calculation may also rest on runs that weren't added for it."]}}